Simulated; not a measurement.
{"formula": "BaCeCuSe3", "space_group": "Cmcm", "property": "magnetic ordering temperature, exchange couplings and magnons", "method": {"name": "r²SCAN linear response, with a classical Monte Carlo", "program": "The DFT code and UppASD 6.0.2", "known_error": "Our tests had too few crystals with such spins to give its error."}, "notes": ["These values belong to the calculated collinear order, which may well not be the real one, and another order would have others.", "The spins are turned slightly, with all the electrons free to relax, and the energy is mapped on E = −Σ J e·e over pairs of unit vectors, so a positive J favours parallel spins.", "The response is on a k-mesh of 40 points, with 252 empty bands and a smearing of 0.05 eV.", "The Curie–Weiss temperature is much rougher than an ordering temperature, and can have the wrong sign where couplings compete.", "With the same couplings, quantum spins S would have mean-field and Curie–Weiss temperatures (S + 1)/S times as large as these classical ones.", "The remaining notes are on the crystal's structure and ground state.", "r²SCAN leaves the 4f electron of trivalent Ce at the Fermi level, which can make an insulator a metal. A partly filled 4f shell has several states in r²SCAN, and a calculation can end in one that is up to 0.1 eV per atom above the lowest.", "Beside the open 4f shell of trivalent Ce, Eu or Yb, the gap in r²SCAN+rVV10 usually opens at the 4f levels, and was 4 to 8 times too narrow in our tests on five oxides.", "r²SCAN+rVV10 can choose the wrong magnetic order, or give one to a crystal that really has none."], "caution": "Some of these results are doubtful; see the notes after them.", "structure": {"cell": {"a": 4.252, "b": 13.88, "c": 11.006}, "sites": [["Ba", "4c", 0, 0.2547, 0.25], ["Ce", "4a", 0, 0, 0], ["Cu", "4c", 0, 0.5335, 0.25], ["Se", "4c", 0, 0.932, 0.25], ["Se", "8f", 0, 0.3615, 0.5706]], "relaxed_in": "r²SCAN+rVV10", "starting_structure": "a calculated one from the Open Quantum Materials Database"}, "values": {"neel_temperature_K": null}, "ground_state": {"method": "r²SCAN+rVV10", "program": "dft", "energy_above_hull_meV_per_atom": 0, "magnetic_order": "antiferromagnetic", "kind_of_order_is_decided_in_this_method": false}, "notes_on_the_results": {"notes": ["Because of the f moments of Ce, none of the figures below is given as a value.", "In this calculation it is an insulator. Its spins are Ce 1.01 μB, with what they induce around them. Spin–orbit coupling is left out, and the functional describes the f moments of Ce badly, so what follows may be far from the truth.", "The chief couplings in meV, each with the first atom's number of such neighbours and how their spins lie: Ce–Ce −0.27 (2 at 4.25 Å, opposed), −0.31 (2 at 5.50 Å, opposed), +0.01 (4 at 6.95 Å, parallel), +0.01 (4 at 7.26 Å, half opposed), −0.02 (2 at 8.50 Å, parallel).", "All of one atom's couplings add up to: Ce +1.16 meV. In such a sum each counts as positive where it favours this order. The model fades them out between 7 and 14 Å, and each sum is of the faded ones, though the chief couplings are given whole. In the model, parallel spins lie 1.2 meV per spin above this order, with the structure held.", "Cooled in UppASD, the model ends in a spiral or canted state, under 0.01 meV per spin below this order. That gain is 0.5% of the cooled state's energy. In that state the Ce–Ce pairs at 7.26 Å that are opposed in this order have a mean cosine of +0.05, and the Ce–Ce pairs at 9.43 Å that are parallel in this order have a mean cosine of −0.23.", "In a classical Monte Carlo (UppASD) the cooled state orders at 2.1 K, against 4.5 K in mean field. That state isn't the collinear order that was calculated, but is nearly level with it and has no net moment either. The Curie–Weiss temperature is −4.5 K for these classical spins.", "In our tests this response put near neighbours' couplings up to about 4 meV too far in favour of the order that it started from. With couplings as weak as these, that can decide whether the order is stable, and raise its temperature and its magnons' energies and speeds.", "The remaining notes are on the crystal's structure and ground state.", "The magnetic order is undecided, since the states that were compared may fill their orbitals differently.", "An earlier run with moments ended about 16 meV per atom below the ground state that is given, in a state of the electrons that the final runs didn't find again. So the crystal's energy is probably too high by about that, and the differences between its magnetic orders are in doubt."]}, "run_times": {"this_property": ["r²SCAN single point (24 atoms, 24 k-points, spin-polarised, light settings): 86 s on 16 vCPUs (Intel Xeon).", "r²SCAN single point with exchange couplings (24 atoms, 40 k-points, spin-polarised): 4.4 min on 32 vCPUs (AMD EPYC).", "UppASD, classical Heisenberg Monte Carlo temperature scan with the model's ground state and spin waves (4 spins and 152 couplings per cell, supercells of some thousands of spins): 32 s on 16 vCPUs (AMD EPYC).", "Together these used 2.9 vCPU-hours."]}}